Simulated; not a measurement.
{"series": "Ru(C6H6)(chd)* + O* → Ru(cyclo[CH2CHCHCHCHCH])(C6H6)* + OH* (chd is 1,3-cyclohexadiene, C6H8) (C6H6 is benzene, C6H6) on Ru(0001)", "what_changes": "the layer that covers the face", "about": "These values are gathered from the members' own records, and the series may have further members that aren't given here. A pair of members is compared in the methods that have both. The methods disagree on it if two put it in opposite orders, each by more than any stated margin, and it's otherwise too close to tell if one is within that margin. Signs are counted likewise. A percentage is null where the mean size is within the margin. Agreement between methods doesn't show that they're right.", "quantities": [{"quantity": "the top above the reactants, in eV", "methods_and_checks": ["Plane-wave PAW DFT. rev-vdW-DF2 made the structures and vibrations, from starts that learned potentials proposed, and r²SCAN+rVV10, optB88-vdW and RPBE are single points on those structures. optB88-vdW is close kin to rev-vdW-DF2, so their agreement shows little. RPBE has no dispersion, so it binds large fragments too weakly, to the slab and to each other. A star marks what is adsorbed. Energies are electronic, with no zero-point energy unless they say so. PET-MAD ran with D3 dispersion. A covered cell keeps its whole layer, and no barrier to getting through that is counted. Against 15 barriers of small molecules on Ru, Rh, Ir and NiAl, derived from measurements (three are those of functionals that match molecular beams, one of them RPBE), the mean absolute error was 0.41 eV (46% of the mean size) in rev-vdW-DF2, 0.50 (55%) in r²SCAN+rVV10, 0.35 (39%) in optB88-vdW and 0.16 (18%) in RPBE. On average rev-vdW-DF2 put the 7 from the gas 0.56 eV (77%) too low, the 5 splittings on the surface 0.29 eV (31%) too low and the 3 recombinations 0.28 eV (22%) too high. In rev-vdW-DF2, 29 differences between them of over 0.2 eV (0.87 on average) were 58% off, and 86% had the right sign. So rev-vdW-DF2 missed our pass mark (0.2 eV and 25%, with differences under 50% off and 85% right in sign). RPBE met it. Trends between faces are barely tested. No measured case had a halogen, a precursor or a large ligand, or was on Mo or a silicide. That check is of clean faces. Among spectators only two values were checked, water's binding among O on Ru and CO's barrier to burning among O on Rh (with 0.44 of a layer, against the measured 0.5), and the mean absolute error was 0.18 eV (20% of the mean size) in rev-vdW-DF2, 0.33 (37%) in r²SCAN+rVV10, 0.18 (21%) in optB88-vdW and 0.27 (30%) in RPBE. These are too few for a pass."], "members": [{"member": "none", "rev-vdW-DF2": 2.06, "r²SCAN+rVV10": 2.27, "optB88-vdW": 1.93, "RPBE": 1.76}, {"member": "O*, 8 in the cell, or 5.0 a nm²", "rev-vdW-DF2": 1.75, "r²SCAN+rVV10": 1.99, "optB88-vdW": 1.54, "RPBE": 0.92}, {"member": "O*, 12 in the cell, or 7.5 a nm²", "rev-vdW-DF2": 1.46, "r²SCAN+rVV10": 1.55, "optB88-vdW": 1.25, "RPBE": 0.93}], "agreement": {"margin": 0.05, "all methods but RPBE": {"on_each_member's_sign": {"agree": 3, "disagree": 0}, "on_each_pair's_order": {"agree": 3, "disagree": 0}}, "all methods": {"on_each_member's_sign": {"agree": 3, "disagree": 0}, "on_each_pair's_order": {"agree": 2, "disagree": 0, "too_close_to_tell": 1}}, "r²SCAN+rVV10 against rev-vdW-DF2": {"on_each_member's_sign": {"agree": 3, "disagree": 0}, "on_each_pair's_order": {"agree": 3, "disagree": 0}, "mean_difference": 0.18, "mean_absolute_difference_as_percent_of_the_mean_size": 10.2, "mean_absolute_difference_in_changes_between_members_as_percent_of_their_mean_size": 25.0}, "optB88-vdW against rev-vdW-DF2": {"on_each_member's_sign": {"agree": 3, "disagree": 0}, "on_each_pair's_order": {"agree": 3, "disagree": 0}, "mean_difference": -0.183, "mean_absolute_difference_as_percent_of_the_mean_size": 10.4, "mean_absolute_difference_in_changes_between_members_as_percent_of_their_mean_size": 13.3}, "RPBE against rev-vdW-DF2": {"on_each_member's_sign": {"agree": 3, "disagree": 0}, "on_each_pair's_order": {"agree": 2, "disagree": 0, "too_close_to_tell": 1}, "mean_difference": -0.553, "mean_absolute_difference_as_percent_of_the_mean_size": 31.5, "mean_absolute_difference_in_changes_between_members_as_percent_of_their_mean_size": 88.3}}}]}